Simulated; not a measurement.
{"material": "amorphous SiO₂/largely crystalline HfO₂ with an oxide layer of 50% Ce and 50% Po", "family": "dipole layers between amorphous silica and largely crystalline hafnia", "design": {"dopant": "Ce", "codopant": "Po", "share": 50}, "added_cations_1e14_per_cm2": {"Ce": 3.63, "Po": 3.63}, "method": "Learned potentials made this structure. NEP89 quenched the two films, and PET-MAD relaxed them, and then, with every mass set to 25 u, melted the middle of the stack at 5000 K, held it at 3200 K for 4.5 ps, cooled it to 1400 K in 9 ps and then to 100 K, and relaxed it. r²SCAN at 500 eV (PAW, Γ point, dipole correction) then relaxed it for up to 12 steps, towards 0.12 eV/Å. Atoms tagged 0 stayed where the potentials put them, and those tagged 2 moved as one body. The undoped stacks' and crystalline oxides' values were calculated beforehand in the DFT code, with the same PAW files. A threshold shift is the vacuum step of a blank, which is the same stack with a layer of HfO₂, less this stack's.", "check_against_measurements": "This method missed its check: for six elements, differences between mean shifts were 0.32 V off, where 0.25 was allowed and predicting no change gives 0.44. That supports a large change's direction, and not its size. The other quantities are unchecked. No measured shift was compared for Ce. No measured shift was compared for Po.", "limits": "There is no silicon channel, gate metal or fixed charge, and the layer was put at the interface by hand. The potentials have no explicit long-range electrostatics. PET-MAD's energies favour large dipoles more than r²SCAN's do, so it probably exaggerates differences between layers. The slab's free faces can set its gap. The melt's height is fixed by an assumed volume for each oxide, which the added thickness mostly repeats.", "note": "This is one small glass. Its step scatters from glass to glass by 0.6 to 1.2 V, depending on the layer, so only the mean of many is a prediction. A state's shares are as the DFT code divides it among the atoms, and another division would give other shares.", "zero_of_the_shifts": "The blank only adds HfO₂ to HfO₂, which should shift nothing, yet its vacuum step lies 0.26 ± 0.05 V from that of the stack with no layer, for an unknown cause. So the zero of these shifts is unsure by about that much, and those from the blank were mostly more negative than the measured ones.", "threshold_shift_of_all_cells_V": {"mean": -0.741, "standard_error": 0.06, "cells": 122, "mean_from_the_stack_with_no_layer": -0.474}, "r2SCAN": {"vacuum_step_hafnia_less_silica_eV": -0.391, "slab_gap_eV": 0.894, "highest_filled_state_shares": {"O": 0.95, "Si": 0.0, "Hf": 0.05, "Ce": 0.0, "Po": 0.0}, "lowest_empty_state_shares": {"O": 0.03, "Si": 0.0, "Hf": 0.0, "Ce": 0.97, "Po": 0.0}, "threshold_shift_V": -1.311, "largest_force_left_eV_per_angstrom": 0.114, "dopants": {"Ce": {"effective_coordination_number": 4.95, "oxygen_bond_angstrom": 2.23, "share_of_its_oxygens_on_Si": 0.4, "share_of_its_oxygens_on_Hf": 0.5}, "Po": {"effective_coordination_number": 4.05, "oxygen_bond_angstrom": 2.121, "share_of_its_oxygens_on_Si": 0.47, "share_of_its_oxygens_on_Hf": 0.35}}, "Si_O_Si_bridges": 40, "oxygens_on_one_Si": 17, "O_O_bonds": 0}, "structure_from_the_learned_potentials": {"cell_angstrom": [10.5, 10.5, 30.0], "elements": "O O O O O Si Si Si Si O Si Si O O O O O O O O Si Si O O Si Si O O O O Si O O Si Si O O Si O O Si Si Si Si O Si O O O O O O Si Si O O O Si O O O O O Si O O O O O Si O O Hf O Hf Hf Hf Hf O O O O O O O O O O O Hf O O O O O O O O O O O O O O Hf Hf Hf O O O O O Hf Hf Hf O O O O O Hf Hf Hf Hf Hf Hf O Hf O Hf Hf O O O O O Hf Hf O O Hf O O O O Ce O O O Ce Ce O O O O O Ce O O O O O Po Po Po Po O O", "tags": "011010011110010011100101011000111100001111111011100001110000000000111001221111211121211221222121121212211212212121211212122122221122111121222112111111111111111111111111", "positions_angstrom": [[1.5, 6.109, 8.83], [6.702, 2.54, 12.194], [10.403, 9.463, 12.502], [9.453, 1.032, 5.503], [7.134, 10.113, 16.56], [4.208, 8.184, 6.508], [9.647, 2.476, 6.298], [7.013, 0.383, 15.125], [10.116, 8.1, 11.713], [4.382, 9.517, 11.092], [7.191, 4.209, 9.769], [3.072, 6.487, 8.697], [7.533, 4.379, 8.2], [0.69, 6.928, 12.189], [8.498, 3.562, 5.885], [2.8, 2.696, 7.822], [2.019, 1.463, 9.979], [3.518, 2.551, 15.692], [5.947, 7.49, 11.634], [9.347, 2.106, 7.861], [7.524, 4.675, 6.613], [0.376, 5.433, 11.623], [7.769, 8.031, 7.942], [10.126, 4.697, 12.899], [6.704, 9.218, 7.972], [0.095, 6.854, 9.202], [7.142, 5.738, 13.23], [3.265, 4.152, 5.738], [8.193, 6.123, 6.229], [9.105, 8.671, 5.702], [4.713, 3.586, 16.037], [4.416, 1.57, 11.424], [9.1, 0.763, 10.025], [5.257, 3.001, 11.536], [9.963, 10.041, 6.015], [0.976, 9.902, 5.495], [5.645, 8.907, 6.787], [2.952, 1.328, 8.687], [4.215, 1.401, 19.687], [7.526, 1.907, 15.543], [7.281, 6.578, 11.864], [4.983, 8.102, 10.492], [7.85, 1.641, 11.13], [0.314, 4.286, 14.386], [9.979, 5.705, 10.225], [2.338, 2.895, 6.266], [6.65, 0.612, 10.609], [3.867, 6.969, 10.084], [7.329, 5.604, 10.552], [3.351, 7.867, 7.861], [0.69, 3.065, 6.134], [9.98, 10.101, 7.637], [4.397, 5.188, 6.376], [5.034, 0.393, 10.468], [5.863, 8.824, 9.314], [1.409, 4.309, 11.131], [5.934, 4.643, 6.173], [2.359, 10.478, 6.11], [3.961, 5.355, 7.944], [3.424, 9.337, 5.688], [2.252, 0.192, 7.742], [2.692, 1.472, 5.516], [4.458, 0.77, 8.951], [8.807, 7.499, 6.835], [10.143, 7.243, 7.698], [4.354, 6.725, 5.761], [10.48, 8.212, 10.1], [8.23, 3.058, 10.295], [5.68, 3.632, 10.082], [9.003, 0.622, 8.418], [7.481, 0.161, 7.989], [1.704, 1.17, 18.291], [3.987, 4.99, 24.076], [5.137, 3.239, 24.501], [9.725, 5.477, 17.433], [2.275, 1.515, 20.142], [2.259, 5.807, 16.004], [10.409, 8.721, 20.26], [10.387, 3.249, 24.505], [3.583, 6.47, 19.91], [2.578, 0.085, 14.542], [1.512, 3.291, 20.774], [2.695, 3.246, 24.452], [5.574, 2.932, 17.226], [5.458, 4.99, 22.687], [9.051, 3.046, 20.419], [1.382, 5.58, 17.87], [5.457, 8.492, 22.684], [10.384, 10.248, 24.5], [5.356, 3.168, 19.318], [7.942, 10.246, 24.45], [7.984, 8.496, 22.493], [5.458, 1.493, 22.682], [5.88, 7.847, 15.312], [2.692, 10.243, 24.447], [8.585, 8.634, 19.385], [2.644, 7.689, 15.668], [2.736, 1.498, 22.492], [6.923, 10.32, 20.891], [2.735, 8.497, 22.488], [6.438, 3.43, 20.938], [5.134, 10.242, 24.497], [5.132, 6.74, 24.5], [5.62, 3.716, 14.689], [3.102, 8.311, 20.359], [1.323, 10.248, 22.974], [8.384, 1.193, 20.336], [7.986, 4.994, 22.495], [10.383, 6.745, 24.501], [8.929, 0.846, 18.253], [7.94, 6.749, 24.45], [9.474, 5.867, 19.381], [6.576, 3.242, 22.975], [7.854, 2.659, 17.469], [1.326, 3.249, 22.976], [1.729, 10.05, 20.778], [1.954, 4.351, 14.392], [7.987, 1.498, 22.494], [8.504, 7.288, 16.925], [7.944, 3.246, 24.452], [2.153, 5.128, 19.821], [3.985, 8.491, 24.073], [9.235, 8.495, 24.078], [8.111, 4.763, 20.363], [6.572, 6.742, 22.976], [9.238, 4.995, 24.079], [2.691, 6.747, 24.443], [3.99, 1.492, 24.076], [10.015, 2.96, 14.775], [8.92, 9.482, 17.444], [6.574, 10.244, 22.975], [0.207, 8.497, 22.688], [3.514, 3.895, 19.185], [4.081, 5.06, 16.365], [8.099, 10.295, 14.053], [6.829, 6.514, 20.873], [9.239, 1.498, 24.079], [6.83, 8.373, 20.298], [0.208, 1.501, 22.688], [2.736, 4.992, 22.49], [1.321, 6.746, 22.972], [4.9, 9.082, 20.265], [3.037, 9.224, 18.586], [0.206, 4.996, 22.686], [1.231, 7.099, 20.757], [5.14, 10.301, 18.384], [0.325, 8.952, 18.323], [8.589, 7.558, 11.895], [7.073, 4.341, 18.654], [0.394, 2.416, 10.87], [3.165, 2.252, 13.655], [1.249, 1.87, 12.682], [10.216, 9.987, 15.965], [0.164, 5.523, 15.507], [6.225, 8.243, 18.312], [5.558, 0.317, 14.398], [1.794, 10.047, 16.983], [6.74, 1.613, 18.92], [4.231, 3.771, 12.468], [9.77, 10.432, 20.894], [4.169, 9.944, 16.497], [9.055, 1.627, 12.277], [4.154, 9.153, 14.636], [7.605, 3.884, 14.175], [6.5, 6.732, 16.823], [10.029, 0.489, 13.886], [9.569, 3.585, 17.661], [7.843, 4.724, 16.068]]}, "structure_after_r2SCAN": {"cell_angstrom": [10.5, 10.5, 30.0], "elements": "O O O O O Si Si Si Si O Si Si O O O O O O O O Si Si O O Si Si O O O O Si O O Si Si O O Si O O Si Si Si Si O Si O O O O O O Si Si O O O Si O O O O O Si O O O O O Si O O Hf O Hf Hf Hf Hf O O O O O O O O O O O Hf O O O O O O O O O O O O O O Hf Hf Hf O O O O O Hf Hf Hf O O O O O Hf Hf Hf Hf Hf Hf O Hf O Hf Hf O O O O O Hf Hf O O Hf O O O O Ce O O O Ce Ce O O O O O Ce O O O O O Po Po Po Po O O", "tags": "011010011110010011100101011000111100001111111011100001110000000000111001221111211121211221222121121212211212212121211212122122221122111121222112111111111111111111111111", "positions_angstrom": [[1.5, 6.109, 8.83], [6.611, 2.578, 12.154], [10.351, 9.426, 12.524], [9.453, 1.032, 5.503], [6.938, 9.966, 16.42], [4.208, 8.184, 6.508], [9.647, 2.476, 6.298], [6.84, 0.312, 15.032], [10.091, 8.073, 11.713], [4.35, 9.502, 11.085], [7.143, 4.203, 9.753], [3.072, 6.487, 8.697], [7.533, 4.379, 8.2], [0.651, 6.876, 12.172], [8.498, 3.562, 5.885], [2.8, 2.696, 7.822], [2.007, 1.456, 9.975], [3.321, 2.523, 15.6], [5.93, 7.49, 11.638], [9.347, 2.106, 7.861], [7.524, 4.675, 6.613], [0.297, 5.399, 11.582], [7.769, 8.031, 7.942], [9.981, 4.664, 12.808], [6.704, 9.218, 7.972], [0.096, 6.86, 9.196], [7.123, 5.717, 13.233], [3.265, 4.152, 5.738], [8.193, 6.123, 6.229], [9.105, 8.671, 5.702], [4.503, 3.571, 15.963], [4.377, 1.558, 11.402], [9.091, 0.747, 10.018], [5.164, 3.02, 11.482], [9.963, 10.041, 6.015], [0.976, 9.902, 5.495], [5.645, 8.907, 6.787], [2.952, 1.328, 8.687], [3.958, 1.301, 19.621], [7.332, 1.834, 15.486], [7.251, 6.56, 11.872], [4.976, 8.096, 10.491], [7.77, 1.655, 11.138], [0.148, 4.249, 14.298], [9.94, 5.702, 10.175], [2.338, 2.895, 6.266], [6.62, 0.585, 10.623], [3.865, 6.962, 10.082], [7.286, 5.578, 10.562], [3.351, 7.867, 7.861], [0.69, 3.065, 6.134], [9.98, 10.101, 7.637], [4.397, 5.188, 6.376], [5.007, 0.375, 10.468], [5.86, 8.82, 9.315], [1.328, 4.262, 11.112], [5.934, 4.643, 6.173], [2.359, 10.478, 6.11], [3.961, 5.355, 7.944], [3.424, 9.337, 5.688], [2.252, 0.192, 7.742], [2.692, 1.472, 5.516], [4.458, 0.77, 8.951], [8.807, 7.499, 6.835], [10.143, 7.243, 7.698], [4.354, 6.725, 5.761], [10.485, 8.207, 10.107], [8.169, 3.036, 10.266], [5.625, 3.624, 10.026], [9.003, 0.622, 8.418], [7.481, 0.161, 7.989], [1.483, 1.024, 18.206], [3.761, 4.835, 23.978], [4.911, 3.084, 24.403], [9.505, 5.371, 17.342], [2.019, 1.366, 20.072], [2.03, 5.788, 15.95], [10.16, 8.586, 20.179], [10.161, 3.094, 24.407], [3.357, 6.342, 19.82], [2.392, 0.074, 14.434], [1.293, 3.143, 20.667], [2.469, 3.092, 24.354], [5.36, 2.897, 17.136], [5.231, 4.835, 22.589], [8.802, 2.903, 20.238], [1.151, 5.508, 17.783], [5.23, 8.337, 22.586], [10.157, 10.093, 24.402], [5.116, 3.056, 19.222], [7.715, 10.091, 24.352], [7.757, 8.341, 22.395], [5.232, 1.338, 22.584], [5.558, 7.727, 15.255], [2.466, 10.088, 24.349], [8.336, 8.511, 19.28], [2.382, 7.685, 15.637], [2.51, 1.344, 22.394], [6.656, 10.179, 20.775], [2.508, 8.342, 22.39], [6.215, 3.268, 20.837], [4.908, 10.087, 24.399], [4.906, 6.585, 24.401], [5.43, 3.718, 14.627], [2.853, 8.165, 20.282], [1.096, 10.094, 22.876], [8.107, 1.064, 20.26], [7.759, 4.84, 22.397], [10.157, 6.59, 24.403], [8.669, 0.732, 18.151], [7.714, 6.594, 24.352], [9.215, 5.76, 19.277], [6.35, 3.088, 22.877], [7.659, 2.565, 17.425], [1.099, 3.094, 22.878], [1.474, 9.892, 20.676], [1.782, 4.318, 14.313], [7.761, 1.343, 22.396], [8.286, 7.218, 16.812], [7.718, 3.091, 24.354], [1.929, 5.001, 19.75], [3.759, 8.336, 23.975], [9.009, 8.34, 23.98], [7.877, 4.633, 20.281], [6.345, 6.587, 22.878], [9.012, 4.84, 23.981], [2.465, 6.592, 24.345], [3.764, 1.337, 23.978], [9.84, 2.925, 14.673], [8.7, 9.374, 17.359], [6.347, 10.089, 22.877], [-0.02, 8.342, 22.59], [3.293, 3.809, 19.053], [3.854, 5.036, 16.288], [7.948, 10.295, 13.952], [6.608, 6.37, 20.767], [9.013, 1.343, 23.981], [6.598, 8.23, 20.223], [-0.018, 1.346, 22.59], [2.51, 4.837, 22.392], [1.094, 6.591, 22.874], [4.655, 8.922, 20.178], [2.839, 9.09, 18.496], [-0.02, 4.841, 22.588], [0.992, 6.945, 20.646], [4.9, 10.193, 18.37], [0.089, 8.828, 18.232], [8.565, 7.527, 11.875], [6.844, 4.231, 18.573], [0.314, 2.362, 10.838], [3.022, 2.216, 13.573], [1.105, 1.813, 12.662], [10.009, 9.891, 15.866], [-0.044, 5.482, 15.407], [5.998, 8.136, 18.215], [5.381, 0.246, 14.299], [1.586, 9.897, 16.897], [6.469, 1.482, 18.806], [4.11, 3.787, 12.37], [9.514, 10.31, 20.766], [3.981, 9.93, 16.429], [8.959, 1.623, 12.264], [3.967, 9.135, 14.579], [7.437, 3.845, 14.171], [6.294, 6.672, 16.75], [9.887, 0.437, 13.874], [9.392, 3.478, 17.541], [7.663, 4.679, 16.03]]}, "run_times": ["melt and quench of 2 cells with the learned potential PET-MAD, 64 runs (168 atoms): 2,161 to 6,933 s each on 4 vCPUs (AMD EPYC, Intel Xeon).", "r²SCAN relaxation, 127 runs (168 atoms): 713 to 6,654 s each on 16 vCPUs (AMD EPYC, Intel Xeon).", "HSE06 single point, 4 runs (168 atoms): 959 to 1,657 s each on 16 vCPUs (AMD EPYC, Intel Xeon).", "r²SCAN relaxation, with no result as it passed its time limit: 21,604 s on 16 vCPUs (Intel Xeon)."]}